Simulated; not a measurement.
{"formula": "Co3Ir", "space_group": "Cmmm", "property": "magnetic moments under pressure", "method": {"name": "r²SCAN, from cells of slightly less and more volume with the shape and atoms relaxed, at 0 K", "program": "dft", "known_error": "In our tests of r²SCAN on three strongly magnetic metals, the net moment's fall with pressure was within 12% of the measured one in two of them, but three times too small in YFe₂, and in 29 crystals whose d ln m/d ln V was 1 or more, another meta-GGA found no magnetic order in half, and typically differed by a factor of two in the rest."}, "notes": ["The values leave out spin–orbit coupling.", "The remaining notes are on the crystal's structure and ground state.", "r²SCAN puts the magnetic metals Cr, Fe and Co too low in energy beside many of their compounds, so one that has been made can seem unstable, most of all where that element is among its competing phases.", "The magnetic orders were compared without spin–orbit coupling, which is strong on Ir, and can change which is lowest.", "r²SCAN can give a metal moments that are too large, or that the real one lacks, and can choose the wrong order."], "caution": "The crystal's structure or ground state is in some doubt; see the notes after the results.", "values": {"log_moment_slope_with_log_volume": 0.67, "hydrostatic_bulk_modulus_GPa": 215}, "structure": {"cell": {"a": 5.147, "b": 7.13, "c": 2.63}, "sites": [["Co", "2a", 0, 0, 0], ["Co", "4f", 0.25, 0.25, 0.5], ["Ir", "2b", 0.5, 0, 0]], "relaxed_in": "r²SCAN", "starting_structure": "a calculated one from the Alexandria database"}, "ground_state": {"method": "r²SCAN", "program": "dft", "energy_above_hull_meV_per_atom": 39, "magnetic_order": "ferromagnetic"}, "notes_on_the_results": {"notes": ["With 2% less and more volume (steps of 0.02 in ln V), and the shape and atoms relaxed, in the same magnetic order, the pressure changes by +4.43 and −4.18 GPa, which is a bulk modulus of 215 GPa. Each 1% of volume changes a by 0.32%, b by 0.32% and c by 0.37%.", "The integral of the spin density's size, which is 1.83 μB per atom, changes by −1.45% when squeezed and by +1.21% when stretched, so d ln m/d ln V is 0.67. The net moment changes by −0.103 and +0.081 μB per formula unit.", "The remaining notes are on the crystal's structure and ground state.", "Another structure of this formula, one built by analogy with a form of Mn₃Ir, in space group P6_3/mmc, lies 23 meV per atom below the crystal."]}, "run_times": {"this_property": ["r²SCAN relaxation in a fixed cell, 8 runs (4 atoms, 4,394 k-points, spin-polarised, 1 step): 12 to 45 s each on 16 vCPUs, summing to 3.6 min."]}}